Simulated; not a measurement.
{"formula": "MnAu6Zn8", "space_group": "R-3", "property": "electric field gradients and quadrupole couplings", "method": {"name": "r²SCAN", "program": "dft", "known_error": "These runs use the DFT code's usual PAW data, as the ground state did."}, "notes": ["The gradients are for atoms at rest. Vzz is the tensor's principal value of largest size. A coupling is the size of eQVzz/h, for the isotope's tabulated quadrupole moment Q (Stone, IAEA, INDC(NDS)-0833, 2021). A site's number counts its element's sites in the structure's order.", "Spin–orbit coupling is left out, which can move the gradients at and beside Au. In our tests it moved some heavy elements' by next to nothing, and Bi's in Bi₂Se₃ by over half.", "The gradients are those of the magnetic state, whose order, uneven filling of the orbitals or slight distortion can give a site a gradient or an asymmetry that the structure's symmetry forbids. Where it makes a site's atoms differ, the largest is given. An NQR line leaves out the hyperfine field of that order, which would split it.", "The remaining notes are on the crystal's structure and ground state.", "r²SCAN can give a metal moments that are too large, or that the real one lacks, and can choose the wrong order."], "caution": "Some of these results are doubtful; see the notes after them.", "values": {"sites": {"Mn": {"Vzz_1e21_V_per_m2": 5.78, "asymmetry": 0.0, "isotope": "55Mn", "quadrupole_coupling_size_MHz": 46.1, "highest_NQR_line_MHz": 13.8}, "Au": {"Vzz_1e21_V_per_m2": -7.77, "asymmetry": 0.38, "Vzz_axis": "at 25° to its shortest bond (to Zn)", "isotope": "197Au", "quadrupole_coupling_size_MHz": 103, "highest_NQR_line_MHz": 52.6}, "Zn1": {"Vzz_1e21_V_per_m2": 6.84, "asymmetry": 0.0, "isotope": "67Zn", "quadrupole_coupling_size_MHz": 20.2, "highest_NQR_line_MHz": 6.06}, "Zn2": {"Vzz_1e21_V_per_m2": -4.42, "asymmetry": 0.2, "isotope": "67Zn", "quadrupole_coupling_size_MHz": 13.1, "highest_NQR_line_MHz": 3.88}}}, "structure": {"cell": {"a": 7.515, "c": 15.956}, "sites": [["Mn", "3a", 0, 0, 0], ["Au", "18f", 0.0011, 0.3398, 0.0559], ["Zn", "6c", 0, 0, 0.3327], ["Zn", "18f", 0.0005, 0.6764, 0.118]], "relaxed_in": "r²SCAN", "starting_structure": "a calculated one from the Alexandria database"}, "ground_state": {"method": "r²SCAN", "program": "dft", "energy_above_hull_meV_per_atom": 21, "magnetic_order": "antiferromagnetic", "kind_of_order_is_decided_in_this_method": false}, "notes_on_the_results": {"notes": ["By Löwdin's projections in the DFT code, Au's d orbitals hold 9.77 electrons, and dxy + dx²−y² − (dxz + dyz)/2 − dz² is +0.01, with z along the axis of Vzz. These counts move charge from anions to cations, so they compare only between sites with like neighbours, and to about 0.03 electron. A positive imbalance makes Vzz more positive, but uneven p orbitals, which aren't counted, often outweigh it.", "The gradient at Au is less sure than the known error says. Those of linear gold(I) were 11 to 38% too small, and those of square-planar gold(III) up to 1.9 mm/s off, most of all where the measured one is near zero.", "At Mn, Zn1 and Zn2, a coarser mesh of k-points may change the gradient by up to a quarter, or by 0.04 × 10²¹ V/m² where it is small.", "The remaining notes are on the crystal's structure and ground state.", "The magnetic order is undecided, since the lowest states are too close to rank with confidence."]}, "run_times": {"this_property": ["r²SCAN single point with electric field gradients (30 atoms, 196 k-points, spin-polarised): 92 s on 16 vCPUs (Intel Xeon).", "r²SCAN single point with electric field gradients on a coarser k-mesh as a check (30 atoms, 108 k-points, spin-polarised): 54 s on 16 vCPUs (Intel Xeon).", "r²SCAN single point (30 atoms, 196 k-points, spin-polarised): 2.8 min on 16 vCPUs (Intel Xeon).", "Together these used 83 vCPU-minutes."]}}